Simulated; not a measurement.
{"property": "cleavage", "host": "IrAl3", "host_structure": "Na3As-type", "plane": "(1 0 -1 0)", "series": ["The cleavage of Na3As-type IrAl3", "The cleavage of Na3As-type crystals on (1 0 -1 0)"], "definition": "The work of separation is the energy to part the crystal at a cut, per unit area, and so is the sum of the two new faces' energies. The rigid one moves the two sides apart with no atom relaxed, and the traction is its slope with the opening. The cut is the one with the lowest relaxed work that was found in the plane's own cell, and the lowest work also counts any wider cell that was searched. Griffith's toughness is the stress intensity at which a sharp mode-I crack on this plane releases the lowest work, by anisotropic elasticity in plane strain. It is given as a range over the directions of the crack's front. It leaves out lattice trapping and plastic flow, so a ductile metal's real toughness is far higher. The z axis is the plane's normal, so a slab's upper face is (1 0 -1 0).", "method": "r²SCAN in VASP 6.6.1 (a patched build), on 40 atoms that are 18.5 Å thick, in a cell of 4.27 × 7.74 Å, with about 12.5 Å of vacuum once they're apart. The learned potential PET-MAD ranked 21 cuts of the plane's own cell, and searched the lowest for other forms, in 184 relaxations from shakes and bursts of heat. No wider cell was searched. r²SCAN then relaxed the starts that are listed, and every value and structure here is DFT's. No atom was added or removed, and a reconstruction of a longer period would be missed. Proposed forms in which a layer peels off were left out, since in a metastable crystal they begin another phase. So were clean faces on which the search's heat or hard shakes had put an atom on another element's site, or sunk one metal below another, which takes diffusion. The slab's middle, with 10 of its atoms, was held as in the crystal. The rest was relaxed on 16 k-points, and the energy is on 48 k-points, with Methfessel–Paxton smearing of 0.2 eV and, where its faces differ, a dipole correction. A relaxation had that only if the slab has a gap and its two vacuum levels differ by over 1 eV. The closed cell has the same points in the plane, and its cut was opened by lengthening its third vector, with fewer points along that as it opens, which can move the curve's tail by up to 3% of the work. All values are from plane waves to 600 eV and the PAW datasets Ir_sv_GW and Al. Stresses were corrected for the basis's Pulay stress. Moments, parallel on each face, were tried on any d elements among the atoms that lose bonds. A magnetic state is given if it's over 4 meV lower, so where moments are just setting in, a traction can be too high by a few per cent of the peak. PBEsol, RPBE and r²SCAN+rVV10 repeated the key energies, and the traction at r²SCAN's peak, as single points on its structures, strained to their own lattices, but for r²SCAN+rVV10, which is on r²SCAN's. The other functionals had the starting moments of r²SCAN's magnetic states, and tried no others. Bader's charges are from critic2. Neighbours are listed out to 3.06 Å, or to 1.22 times the nearest one's distance if that is more, and gaps are those on the k-mesh. There is no spin–orbit coupling, zero-point motion or temperature.", "known_errors": "The main method missed its check against published measurements, most of them taken from abstracts or at second hand: Griffith's toughness was off by 64% (1.3 MPa√m) at the median of 12 measured planes of metallic crystals, and too low in 9, as plastic flow adds to the real one, and the order was right in 60% of the pairs whose measurements differ by over 30%. The plane of lowest toughness was one that is seen to cleave most readily in 36 of 47 crystals. In a sample of planes, a finer k-mesh or a thicker slab moved the work by under 1%, but by 3% where a face reconstructs deeply. Single points in a second code, our DFT code, on the same structures gave most works within 2%, and all within about 4%. With dispersion a slab still attracts its images: twice the vacuum raised such functionals' works by up to 0.013 J/m², which is 3% of a layered crystal's. A harder search of the wider cells was then added wherever a wider form competes, except in metallic elements, but such a plane may have a still lower one. The traction is that of the cut of the lowest rigid work, and on the learned potential another cut's peak is over 10% lower in 4% of planes.", "rigid_work_of_separation_J_per_m2": {"r2SCAN": 2.63, "PBEsol": 2.76, "RPBE": 2.17, "r2SCAN+rVV10": 3.04}, "relaxed_work_of_separation_J_per_m2": {"r2SCAN": 2.56, "PBEsol": 2.72, "RPBE": 2.13, "r2SCAN+rVV10": 2.97}, "agreement_on_the_lowest_work": "The methods span 0.84 J/m², or 32% of their mean size.", "peak_traction_GPa": {"r2SCAN": 20.7, "PBEsol": 19.7, "RPBE": 17.4, "r2SCAN+rVV10": 21.4}, "agreement_on_the_traction": "The methods span 4 GPa, or 20% of their mean size.", "opening_at_the_peak_r2SCAN_ang": 0.45, "Griffith_toughness_r2SCAN_MPa_sqrt_m": [0.58, 0.75], "stiffness_along_the_normal_r2SCAN_GPa": 272, "cut": {"bonds_broken_in_the_cell": "2 Ir–Al of 2.46 Å, 2 Al–Al of 2.76 Å, 8 Al–Al of 2.79 Å, 4 Ir–Al of 2.79 Å", "outermost_atoms": "1 Al on both faces", "shape": "it shares one atomic plane's atoms between the sides", "bonds_broken_per_nm2": 48.5, "rigid_work_per_broken_bond_r2SCAN_eV": 0.34}, "perfect_crystal_r2SCAN": {"space_group": "P6_3/mmc (194)", "conventional_cell_to_which_the_indices_refer": {"a_ang": 4.267, "c_ang": 7.737, "gamma": 120.0}, "atoms": [{"element": "Ir", "neighbours_ang": "3 Al at 2.464, 2 Al at 2.552, 6 Al at 2.793", "bader_charge_e": -5.71}, {"element": "Al", "neighbours_ang": "1 Ir at 2.552, 1 Al at 2.633, 3 Al at 2.756, 3 Al at 2.793, 3 Ir at 2.793", "bader_charge_e": 1.87}, {"element": "Al", "neighbours_ang": "3 Ir at 2.464, 6 Al at 2.793", "bader_charge_e": 1.96}]}, "rigid_opening_r2SCAN": {"columns": ["opening_ang", "energy_J_per_m2", "traction_GPa"], "rows": ["0 | 0.0 | -0.01", "0.15 | 0.107 | 12.8", "0.3 | 0.352 | 18.8", "0.45 | 0.651 | 20.7", "0.6 | 0.96 | 20.2", "0.8 | 1.34 | 17.8", "1.05 | 1.728 | 12.5", "1.4 | 2.046 | 6.56", "1.9 | 2.277 | 3.2", "2.6 | 2.443 | 1.73", "3.6 | 2.565 | 0.78", "apart | 2.632 | –"]}, "starts_on_the_coarser_mesh_r2SCAN": [{"start": "the rigid cut", "work_J_per_m2": 2.56, "ended": "as the one given"}, {"start": "the rigid cut", "cut": {"bonds_broken_in_the_cell": "3 Ir–Al of 2.46 Å, 2 Al–Al of 2.76 Å, 4 Ir–Al of 2.79 Å, 6 Al–Al of 2.79 Å", "outermost_atoms": "2 Al on the upper face and 1 Ir + 2 Al on the lower", "gap_between_its_atomic_planes_ang": 1.23}, "work_J_per_m2": 3.22}, {"start": "the rigid cut", "cut": {"bonds_broken_in_the_cell": "4 Ir–Al of 2.46 Å, 1 Ir–Al of 2.55 Å, 1 Al–Al of 2.63 Å, 3 Al–Al of 2.76 Å, 7 Al–Al of 2.79 Å, 5 Ir–Al of 2.79 Å", "outermost_atoms": "1 Al on both faces", "shape": "the sides interlock by 1.23 Å"}, "work_J_per_m2": 3.83}, {"start": "the potential's lowest", "cut": {"bonds_broken_in_the_cell": "3 Ir–Al of 2.46 Å, 2 Al–Al of 2.76 Å, 4 Ir–Al of 2.79 Å, 6 Al–Al of 2.79 Å", "outermost_atoms": "2 Al on the upper face and 1 Ir + 2 Al on the lower", "gap_between_its_atomic_planes_ang": 1.23}, "work_J_per_m2": 3.04}, {"start": "the potential's lowest", "cut": {"bonds_broken_in_the_cell": "3 Ir–Al of 2.46 Å, 2 Al–Al of 2.76 Å, 4 Ir–Al of 2.79 Å, 6 Al–Al of 2.79 Å", "outermost_atoms": "2 Al on the upper face and 1 Ir + 2 Al on the lower", "gap_between_its_atomic_planes_ang": 1.23}, "work_J_per_m2": 3.4}, {"start": "a shake of the best", "work_J_per_m2": 2.56}], "relaxed_slab_r2SCAN": {"work_function_eV": 3.74, "outermost_atoms_of_either_face": [{"element": "Al", "depth_ang": 0.0, "moved_outwards_ang": -0.06, "moved_sideways_ang": 0.0, "neighbours_ang": "2 Ir at 2.450, 2 Al at 2.718", "bader_charge_e": 1.38}, {"element": "Ir", "depth_ang": 1.2, "moved_outwards_ang": -0.03, "moved_sideways_ang": 0.0, "neighbours_ang": "1 Al at 2.420, 2 Al at 2.450, 2 Al at 2.570, 4 Al at 2.771", "bader_charge_e": -4.98}, {"element": "Al", "depth_ang": 1.24, "moved_outwards_ang": -0.07, "moved_sideways_ang": 0.02, "neighbours_ang": "1 Ir at 2.570, 1 Al at 2.597, 2 Al at 2.717, 1 Al at 2.746, 2 Ir at 2.786", "bader_charge_e": 1.34}, {"element": "Al", "depth_ang": 2.37, "moved_outwards_ang": 0.03, "moved_sideways_ang": 0.01, "neighbours_ang": "1 Ir at 2.543, 1 Al at 2.656, 3 Al at 2.717, 1 Al at 2.758, 2 Ir at 2.771, 2 Al at 2.808, 1 Ir at 2.840", "bader_charge_e": 1.86}, {"element": "Ir", "depth_ang": 2.47, "moved_outwards_ang": -0.07, "moved_sideways_ang": 0.0, "neighbours_ang": "2 Al at 2.441, 2 Al at 2.543, 2 Al at 2.713, 4 Al at 2.786", "bader_charge_e": -5.01}], "structure": {"cell_ang": [[4.267, 0.0, 0.0], [0.0, 7.737, 0.0], [0.0, 0.0, 31.0]], "atoms_ang": ["Ir 2.134 -5.803 8.782", "Al 2.134 -0.606 8.682", "Al 2.134 -3.262 8.682", "Al 2.134 -1.934 6.311", "Al 4.267 -5.803 9.968", "Ir 0.000 -1.934 7.514", "Al 0.000 -4.504 7.548", "Al 0.000 -7.101 7.548", "Ir 4.267 -5.803 12.429", "Al 4.267 -0.620 12.405", "Al 4.267 -3.249 12.405", "Al 4.267 -1.934 9.935", "Al 6.401 -5.803 13.641", "Ir 2.134 -1.934 11.193", "Al 2.134 -4.487 11.154", "Al 2.134 -7.119 11.154", "Ir 6.401 -5.803 16.105", "Al 6.401 -0.618 16.105", "Al 6.401 -3.251 16.105", "Al 6.401 -1.934 13.641", "Al 8.535 -5.803 17.337", "Ir 4.267 -1.934 14.873", "Al 4.267 -4.486 14.873", "Al 4.267 -7.119 14.873", "Ir 8.535 -5.803 19.785", "Al 8.535 -0.618 19.824", "Al 8.535 -3.251 19.824", "Al 8.535 -1.934 17.337", "Al 10.668 -5.803 21.043", "Ir 6.401 -1.934 18.549", "Al 6.401 -4.488 18.573", "Al 6.401 -7.117 18.573", "Ir 10.668 -5.803 23.464", "Al 10.668 -0.636 23.430", "Al 10.668 -3.233 23.430", "Al 10.668 -1.934 21.010", "Al 12.802 -5.803 24.667", "Ir 8.535 -1.934 22.196", "Al 8.535 -4.475 22.296", "Al 8.535 -7.131 22.296"]}}, "run_times": ["r²SCAN relaxation of the crystal, in VASP (8 atoms): 430 s on 32 vCPUs (AMD EPYC).", "a search of cuts and their faces on the learned potential PET-MAD (40 atoms): 819 s on 16 vCPUs (AMD EPYC).", "r²SCAN relaxation of a slab, in VASP, 5 runs (40 atoms): 673 to 6,118 s each on 32 vCPUs (AMD EPYC, Intel Xeon).", "r²SCAN trial of moments, in VASP (40 atoms): 1,033 s on 32 vCPUs (AMD EPYC).", "r²SCAN relaxation of a slab, from a shake, in VASP (40 atoms): 2,082 s on 32 vCPUs (Intel Xeon).", "r²SCAN single point of a slab, in VASP, 5 runs (40 atoms): 398 to 3,921 s each on 32 vCPUs (AMD EPYC, Intel Xeon).", "r²SCAN single point of the closed cell, in VASP (40 atoms): 788 s on 32 vCPUs (AMD EPYC).", "r²SCAN single point of a partly opened cut, in VASP, 10 runs (40 atoms): 459 to 1,103 s each on 32 vCPUs (AMD EPYC, Intel Xeon).", "PBEsol relaxation of the crystal, in VASP (8 atoms): 64 s on 32 vCPUs (AMD EPYC).", "PBEsol single point of the closed cell, in VASP (40 atoms): 268 s on 32 vCPUs (AMD EPYC).", "PBEsol single point of a slab, in VASP, 2 runs (40 atoms): 496 to 1,145 s each on 32 vCPUs (AMD EPYC).", "PBEsol single point of a partly opened cut, in VASP (40 atoms): 581 s on 32 vCPUs (AMD EPYC).", "RPBE relaxation of the crystal, in VASP (8 atoms): 75 s on 32 vCPUs (AMD EPYC).", "RPBE single point of the closed cell, in VASP (40 atoms): 243 s on 32 vCPUs (AMD EPYC).", "RPBE single point of a slab, in VASP, 2 runs (40 atoms): 494 to 495 s each on 32 vCPUs (AMD EPYC).", "RPBE single point of a partly opened cut, in VASP (40 atoms): 343 s on 32 vCPUs (AMD EPYC).", "r²SCAN+rVV10 single point of the closed cell, in VASP (40 atoms): 782 s on 32 vCPUs (AMD EPYC).", "r²SCAN+rVV10 single point of a slab, in VASP, 2 runs (40 atoms): 907 to 1,086 s each on 32 vCPUs (AMD EPYC, Intel Xeon).", "r²SCAN+rVV10 single point of a partly opened cut, in VASP (40 atoms): 812 s on 32 vCPUs (AMD EPYC).", "r²SCAN phonons and stiffness of the unstrained crystal, in VASP (32 atoms): 3,572 s on 32 vCPUs (AMD EPYC)."]}